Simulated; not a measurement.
{"formula": "NiTa8Se8", "space_group": "Pnma", "property": "orbital make-up of the electronic states", "method": {"name": "r²SCAN, with Löwdin's projections of the states", "program": "our DFT code", "known_error": "In our tests on 61 crystals, our DFT code and VASP agreed within 0.05 eV on a centre and 1 point on a share nine times in ten, but another choice of orbitals often changes a share by 10 to 60% of itself, and typically moves a centre by 0.1 eV, or by 0.3 for an early metal's d and 0.7 for a metal's p."}, "notes": ["Our DFT code projects the states on free atoms' orbitals, made orthogonal by Löwdin's method, and our own script averages over energy, so counts and shares are approximate.", "A shell's centre is the mean energy of the middle 80% of its filled states, over all its element's atoms, and its marks are the means around their 10% and 90% points. Its count includes its share of the bonds, so a formally empty shell has one too.", "Energies are from the Fermi level, and states are counted down to −12 eV, or −17 for Ta 5d and Se 4p. A shell may have gaps between its marks, so its centre is a mean and needn't be a level. Weight in a distant band can pull a mark far out, and the centre too.", "Densities of states are of both spins, and are converged to about 5%, except beside narrow peaks and in dips. Those at the Fermi level are averaged over about 0.1 eV, so beside a steep edge they take in its tail.", "The rest of the states lies in shells that aren't named, such as most elements' outer s, or in no orbital, as between the atoms. Most metals' empty p shells aren't projected on, so their neighbours' counts and shares take in part of that weight.", "These states are calculated without spin–orbit coupling, which would split Se 4p and Ta 5d."], "caution": "The crystal's structure or ground state is in some doubt; see the notes after the results.", "structure": {"cell": {"a": 22.755, "b": 3.471, "c": 16.959}, "sites": [["Ni", "4c", 0.0565, 0.25, 0.2069], ["Ta", "4c", 0.0151, 0.25, 0.8362], ["Ta", "4c", 0.0449, 0.25, 0.0398], ["Ta", "4c", 0.1674, 0.25, 0.2877], ["Ta", "4c", 0.247, 0.25, 0.5462], ["Ta", "4c", 0.3136, 0.25, 0.9344], ["Ta", "4c", 0.3763, 0.25, 0.6552], ["Ta", "4c", 0.4401, 0.25, 0.8154], ["Ta", "4c", 0.4509, 0.25, 0.1985], ["Se", "4c", 0.0288, 0.25, 0.5894], ["Se", "4c", 0.1003, 0.25, 0.4212], ["Se", "4c", 0.1165, 0.25, 0.7662], ["Se", "4c", 0.1619, 0.25, 0.0468], ["Se", "4c", 0.2637, 0.25, 0.3901], ["Se", "4c", 0.2696, 0.25, 0.7084], ["Se", "4c", 0.3321, 0.25, 0.0859], ["Se", "4c", 0.4282, 0.25, 0.43]], "relaxed_in": "r²SCAN", "starting_structure": "a calculated one from the Materials Project"}, "values": {"filled_shells": {"Ni 3d": {"electrons_per_atom": 8.6, "centre_eV": -2.98, "lower_mark_eV": -4.0, "upper_mark_eV": -1.1}, "Ta 5d": {"electrons_per_atom": 4.0, "centre_eV": -2.81, "lower_mark_eV": -7.1, "upper_mark_eV": -0.6}, "Se 4p": {"electrons_per_atom": 4.4, "centre_eV": -4.07, "lower_mark_eV": -6.4, "upper_mark_eV": -1.8}}, "states_at_the_fermi_level_per_eV_per_atom": 0.47, "mean_states_per_eV_per_atom_in_ranges_from_the_fermi_level": {"−1.5 to 0 eV": 0.56, "−0.3 to 0 eV": 0.4, "0 to 0.3 eV": 0.39, "0 to 1.5 eV": 0.37}, "shares_at_the_fermi_level_percent": {"Ta 5d": 73, "Se 4p": 13, "Ni 3d": 9, "the rest": 5}, "states_at_the_fermi_level_per_eV_per_atom_of_its_element": {"Ni 3d": 0.72, "Ta 5d": 0.72, "Se 4p": 0.13}}, "ground_state": {"method": "r²SCAN", "program": "our DFT code", "energy_above_hull_meV_per_atom": 0, "magnetic_order": "ferromagnetic", "kind_of_order_is_decided_in_this_method": false}, "notes_on_the_results": {"notes": ["Within 1.5 eV of the Fermi level the density of states, per eV and atom and averaged over about 0.1 eV, is highest (0.72) at −1.00 eV. Within 1.5 eV of the Fermi level it is lowest (0.26) at +0.35 eV.", "The remaining notes are on the crystal's structure and ground state.", "The magnetic order is undecided, since the lowest states are too close to rank with confidence. DFT often gives a metal weak moments that the real one lacks, so this one's may not be real."]}, "run_times": {"this_property": ["Our DFT code, r²SCAN single point with density of states, 3 runs (68 atoms, 228-point k-mesh for the density of states, spin-polarised): from 26 min (90 k-points) to 94 min (180 k-points) on 32 vCPUs, summing to 3.5 h."]}}